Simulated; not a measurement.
{"formula": "LaAsS", "space_group": "Pnma", "property": "dilute substitutional solute", "of": {"solute": "Mn"}, "method": {"name": "r²SCAN supercell, relaxed in a fixed cell and corrected for its strain", "program": "dft", "known_error": "In pure non-magnetic metals, plain r²SCAN missed 22 measured heats of solution by 0.13 eV on average and up to 0.5, 32 changes of volume by 0.6 Å³ and up to 3.8, with transition metals' the worst, and 18 bindings with a vacancy by 0.07 eV and up to 0.2, and all three heats at saturation were 0.3 to 0.7 eV too high; no compound was checked."}, "notes": ["One atom of Mn took the place of one of La or As or S in a supercell of 96 atoms that repeats every 11.4 Å, and the atoms were relaxed in the fixed cell. Each of three unlike sites was calculated."], "caution": "Some of these results are doubtful; see the notes after them.", "structure": {"cell": {"a": 17.784, "b": 3.975, "c": 4.083}, "sites": [["La", "4c", 0.1464, 0.25, 0.2305], ["As", "4c", 0.0025, 0.25, 0.6965], ["S", "4c", 0.3142, 0.25, 0.2335]], "relaxed_in": "r²SCAN", "starting_structure": "a calculated one from the Materials Project"}, "values": {"replaces": "La", "heat_of_solution_from_its_element_eV": 0.71, "chemical_potential_of_the_replaced_atom_for_that_heat_from_its_element_eV": -4.53, "replaces_at_saturation": "As", "heat_of_solution_at_saturation_eV": 1.66, "change_of_volume_Å3_per_solute_atom": -4.6, "solute_moment_μB": 4.2}, "ground_state": {"method": "r²SCAN", "program": "dft", "energy_above_hull_meV_per_atom": 0, "magnetic_order": "none"}, "notes_on_the_results": {"notes": ["Its heat of solution on La is 0.71 eV, counted from antiferromagnetic δ-Mn (space group Im-3m, lower in r²SCAN than its usual form). That is for the growth of the host that favours the solute most, with a chemical potential, counted from the element at 0 K, of −4.53 eV for La, in equilibrium with elemental As and solid La₂S₃ from the Materials Project. The heat would be 1.19 eV on As and 2.28 eV on S, in the growth that favours each. So those differences needn't be site preferences. The Mn prefers the site of La to that of As by 0.91 eV where the host is grown poorest in La, the site of As to that of La by 0.79 eV where it is poorest in As, and the site of As to that of La by 0.01 eV where it is poorest in S. At saturation the heat on As is 1.66 eV, with chemical potentials, counted from the elements at 0 K, of −0.47 eV for Mn and −0.42 eV for As, in equilibrium with solid La₂S₃ from the Materials Project, solid MnAs from the Materials Project and solid LaAs from the Materials Project. The higher the heat at saturation, the less dissolves.", "With the Mn on La, relaxing moves the nearest atoms: 5 S by 0.04 Å inwards on average; 4 As by between 0.64 Å inwards and 0.05 Å outwards. The Mn ends 0.68 Å off the site, and as nearest neighbours has 3 S at 2.46 to 2.55 Å and 1 As at 2.84 Å. By the cell's stress and the host's bulk modulus, each atom of Mn would shrink the crystal by 4.6 Å³, or 19% of a mean atom's volume. The Mn has a moment of 4.24 μB. A real solute's may fluctuate or be screened, which this calculation can't show, and its size and heat depend on it. The cell has a net moment of 4.01 μB, along the solute's. The host's largest moments, up to 0.14 μB, are on 1 As at 3.2 Å from the solute's site.", "On As the Mn would change the volume by +5.9 Å³, has a moment of 4.28 μB, and has 4 As at 2.61 to 2.95 Å.", "With the Mn on S, a check fails. With the atom put back, the supercell doesn't return to the crystal's state, but stays 0.24 eV above it. It seems to shift the Fermi level of so small a supercell, which can make its energy far too high. That bears only on a much dearer site's figure.", "No site between the atoms was calculated. Each cell was relaxed again after the Mn had been pushed 0.3 Å off its place, so that no symmetry could hold it. That lowered the cell's energy by 0.03 eV for the lone Mn on As, and the results above are for that form. A lower form may still have been missed. Zero-point motion and the entropy of vibrations are left out.", "Only the neutral solute was calculated. The host's bands only touch or overlap slightly, so the real crystal may have a gap, and a charged solute may then cost less.", "The remaining notes are on the crystal's structure and ground state.", "Learned potentials relaxed some other structures of this formula and put them higher, and DFT didn't calculate them, so one may still be lower.", "The ground state's bands, in r²SCAN, touch or overlap only slightly, and that functional can close a real gap."]}, "run_times": {"this_property": ["Choice of a supercell: 3 s on 16 vCPUs (AMD EPYC).", "r²SCAN single point, 3 runs (12 atoms, 256 k-points): 28 to 30 s each on 4 vCPUs (AMD EPYC), summing to 86 s.", "r²SCAN single point, 9 runs (96 atoms): from 52 s (4 k-points, spin-polarised) to 10 min (32 k-points, spin-polarised) on 16 vCPUs (AMD EPYC), summing to 36 min.", "r²SCAN relaxation in a fixed cell, 13 runs (96 atoms, 4 k-points): from 41 s (5 steps) to 3.4 min (spin-polarised, 7 steps) on 16 vCPUs (AMD EPYC), summing to 28 min.", "Together these used 17 vCPU-hours.", "Its runs, timed or not, include those on the perfect crystal, but not any shared ones behind its elements' energies and its competing phases."]}}